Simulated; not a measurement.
{"formula": "RuAl3", "space_group": "Cmcm", "property": "optical response and colour of a metal", "method": {"name": "r²SCAN", "program": "dft", "known_error": "In our tests on 21 metals, its reflectance near 633 nm missed the measured one by 4 percentage points in the median, but by 19 to 28 in copper, TiN and AuAl₂, and in an earlier test by 38 in VN."}, "notes": ["The spectrum is that of independent particles, without local fields or spin–orbit coupling. The free electrons' damping isn't calculated, but taken as 0.1 eV. The transitions between bands are smeared by 0.1 eV, and their lifetimes, which would smooth peaks and dips, are left out.", "A reflectance is a flat surface's at normal incidence, and the colour is that of its mirror reflection in daylight. They and ε are means over polarisations. The film is free-standing and has that mean ε, and the sunlight is AM1.5G. The sphere is far smaller than the wavelength, and a value for a range is a mean over photon energy. The dip is the lowest clear local minimum from 390 to 750 nm, and its place is only rough.", "The lowest plasmon is taken as the first energy at which ε₁ rises through zero with an ε₂ under 2, or under 5 if that zero is sharp. The strongest peak of energy loss can lie far higher. Over 8 eV ε₁ often grazes zero, so the plasmon can be many eV wide, and another zero could have counted. Its energy hasn't been tested against measurement."], "caution": "The crystal's structure or ground state is in some doubt; see the notes after the results.", "values": {"unscreened_plasma_energy_of_free_electrons_eV": 4.23, "least_unscreened_plasma_energy_over_polarisations_eV": 2.68, "polarisation_of_plasmon_and_onset": "along c", "lowest_plasmon_eV": 19.26, "interband_onset_eV": null, "reflectance_percent": {"450 nm": 45, "550 nm": 43, "633 nm": 46, "650 nm": 47}, "permittivity_at_633_nm": {"ε1": 5.5, "ε2": 14}, "dip_in_reflectance": {"wavelength_nm": 570, "reflectance_percent": 42}, "interband_ε2": {"0.5 eV": 8.8, "0.75 eV": 12, "1 eV": 17, "1.25 eV": 25, "1.5 eV": 24, "2 eV": 13, "3 eV": 14, "5 eV": 14}, "colour_CIELAB": {"L*": 72, "a*": 1, "b*": -1, "C*": 2}, "sunlight_absorbed_by_an_opaque_piece_percent": 51, "daylight_through_a_10_nm_film_percent": 32, "width_of_hyperbolic_range_eV": 0.05, "absorption_of_a_small_sphere_in_water_um2_per_um3": {"400 to 700 nm": 11, "700 to 1350 nm": 4.5}, "mean_interband_ε2_from_800_to_2500_nm": 18}, "structure": {"cell": {"a": 3.06, "b": 9.415, "c": 8.31}, "sites": [["Ru", "4c", 0, 0.2421, 0.25], ["Al", "4c", 0, 0.9616, 0.25], ["Al", "8f", 0, 0.361, 0.5375]], "relaxed_in": "r²SCAN", "starting_structure": "a calculated one from the Alexandria database"}, "ground_state": {"method": "r²SCAN", "program": "dft", "energy_above_hull_meV_per_atom": 80, "magnetic_order": "none"}, "notes_on_the_results": {"notes": ["The free electrons' plasma energy is 4.23 eV (2.7 along a, 3.9 along b and 5.6 along c). The plasmon is given for light polarised along c, where the crystal conducts best. That polarisation's ε₁ first rises through zero at 0.96 eV, but with an ε₂ of 28 that is too damped to count as a plasmon. The lowest zero that is sharp, or has little loss, is the plasmon at 19.26 eV.", "Up to 8 eV, the mean ε₂ of the transitions between bands has local peaks of 26 at 1.4 eV and 22 at 4.0 eV. For light polarised along c, the ε₂ of the transitions between bands is already over 1 at 0.3 eV, the lowest energy that is looked at, so no onset is given. A clear window, in which it stays under 1 just above the plasmon, is looked for only where the plasmon lies under 5 eV.", "At 633 nm, by axis, ε is 11 + 8.5i along a, 9.3 + 20i along b and −3.5 + 13i along c. Depending on the polarisation, it reflects 35% along a, 49% along b and 53% along c, a contrast of 18 points.", "The absorption of a small sphere of it in water has no strong, clear peak between 0.5 and 5 eV, but rises to 39 μm² per μm³ by 5 eV. The sphere's plasmon needs ε₁ near −3.5 and a small ε₂.", "From 0.66 eV to 0.71 eV the crystal is hyperbolic: ε₁ is negative for one polarisation and positive for another, and in both larger in size than ε₂. The loss matters least at 0.68 eV, where ε is 7.9 + 6.1i along a, 0.13 + 20i along b and −29 + 24i along c. Its lower end is set by the positive ε₁, and just beyond it ε is 6.2 + 6.3i along a. Its upper end is set by the negative ε₁, and just beyond it ε is −22 + 24i along c.", "The remaining notes are on the crystal's structure and ground state.", "Learned potentials relaxed some other structures of this formula and put them higher, and DFT didn't calculate them, so one may still be lower."]}, "run_times": {"this_property": ["r²SCAN single point with independent-particle optics (8 atoms, 576 k-points, 288-point k-mesh for the optics, 73 bands, k·p interpolation between the k-points): 31 s on 4 vCPUs (AMD EPYC)."]}}